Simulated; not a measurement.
{"formula": "SrMg2GaSi", "space_group": "I4mm", "property": "orbital make-up of the electronic states", "method": {"name": "r²SCAN, with Löwdin's projections of the states", "program": "our DFT code", "known_error": "In our tests on 61 crystals, our DFT code and VASP agreed within 0.05 eV on a centre and 1 point on a share nine times in ten, but another choice of orbitals often changes a share by 10 to 60% of itself, and typically moves a centre by 0.1 eV, or by 0.3 for an early metal's d and 0.7 for a metal's p."}, "notes": ["Our DFT code projects the states on free atoms' orbitals, made orthogonal by Löwdin's method, and our own script averages over energy, so counts and shares are approximate.", "A shell's centre is the mean energy of the middle 80% of its filled states, over all its element's atoms, and its marks are the means around their 10% and 90% points. Its count includes its share of the bonds, so a formally empty shell has one too.", "Energies are from the Fermi level, and states are counted down to −17 eV. A shell may have gaps between its marks, so its centre is a mean and needn't be a level. Weight in a distant band can pull a mark far out, and the centre too.", "Densities of states are of both spins, and are converged to about 5%, except beside narrow peaks and in dips. Those at the Fermi level are averaged over about 0.1 eV, so beside a steep edge they take in its tail.", "The rest of the states lies in shells that aren't named, such as most elements' outer s, or in no orbital, as between the atoms. Most metals' empty p shells aren't projected on, so their neighbours' counts and shares take in part of that weight.", "The empty d shell of Sr is projected on for the shares, and not for the counts.", "The d shell of Sr is wide enough to take in part of the neighbours' states, so its weight at the Fermi level can be too high."], "structure": {"cell": {"a": 4.479, "c": 11.551}, "sites": [["Sr", "2a", 0, 0, 0], ["Mg", "4b", 0, 0.5, 0.2454], ["Ga", "2a", 0, 0, 0.3903], ["Si", "2a", 0, 0, 0.6042]], "relaxed_in": "r²SCAN", "starting_structure": "a calculated one from the Open Quantum Materials Database"}, "values": {"filled_shells": {"Ga 4s": {"electrons_per_atom": 1.5, "centre_eV": -6.49, "lower_mark_eV": -8.6, "upper_mark_eV": -2.7}, "Ga 4p": {"electrons_per_atom": 3.3, "centre_eV": -2.04, "lower_mark_eV": -5.2, "upper_mark_eV": -0.5}, "Si 3p": {"electrons_per_atom": 4.0, "centre_eV": -2.36, "lower_mark_eV": -4.8, "upper_mark_eV": -1.0}}, "states_at_the_fermi_level_per_eV_per_atom": 0.25, "mean_states_per_eV_per_atom_in_ranges_from_the_fermi_level": {"−1.5 to 0 eV": 0.42, "−0.3 to 0 eV": 0.25, "0 to 0.3 eV": 0.25, "0 to 1.5 eV": 0.34}, "shares_at_the_fermi_level_percent": {"Ga 4p": 48, "Sr 4d": 21, "Si 3p": 16, "Ga 4s": 2, "the rest": 14}, "states_at_the_fermi_level_per_eV_per_atom_of_its_element": {"Sr 4d": 0.26, "Ga 4s": 0.02, "Ga 4p": 0.6, "Si 3p": 0.2}}, "ground_state": {"method": "r²SCAN", "program": "our DFT code", "energy_above_hull_meV_per_atom": 0, "magnetic_order": "none"}, "notes_on_the_results": {"notes": ["Within 1.5 eV of the Fermi level the density of states, per eV and atom and averaged over about 0.1 eV, is highest (0.73) at −1.35 eV. It stays above half of that from −2.68 to −0.88 eV, which reaches beyond those 1.5 eV. Within 1.5 eV of the Fermi level it is lowest (0.24) at −0.25 eV."]}, "run_times": {"this_property": ["Our DFT code, r²SCAN single point with density of states, 2 runs (5 atoms, 9×9×9 k-mesh, 16×16×16 k-mesh for the density of states): 56 to 58 s each on 4 vCPUs (AMD EPYC).", "Of these, the runs added for the analysis of the shells (methods run: r²SCAN) used 3.7 vCPU-minutes.", "Of these, the runs added for the analysis of the Fermi level (methods run: r²SCAN) used 3.9 vCPU-minutes.", "A calculation may also rest on runs that weren't added for it."]}}